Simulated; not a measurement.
{"formula": "KCuUS3", "space_group": "Cmcm", "property": "magnetic ordering temperature, exchange couplings and magnons", "method": {"name": "r²SCAN linear response, with a classical Monte Carlo", "program": "The DFT code and UppASD 6.0.2", "known_error": "Our tests had too few crystals with such spins to give its error."}, "notes": ["These values belong to the calculated collinear order, which may well not be the real one, and another order would have others.", "The spins are turned slightly, with all the electrons free to relax, and the energy is mapped on E = −Σ J e·e over pairs of unit vectors, so a positive J favours parallel spins.", "The response is on a k-mesh of 400 points, with 132 empty bands and a smearing of 0.1 eV.", "The Curie–Weiss temperature is much rougher than an ordering temperature, and can have the wrong sign where couplings compete.", "With the same couplings, quantum spins S would have mean-field and Curie–Weiss temperatures (S + 1)/S times as large as these classical ones.", "The remaining notes are on the crystal's structure and ground state.", "A partly filled 5f shell has several states in r²SCAN, and a calculation can end in one that is up to 0.1 eV per atom above the lowest, with another gap and another ranking of the magnetic orders.", "The ground state's moments on uranium are the spins alone, without the orbital moments that spin–orbit coupling brings. The real moments on uranium, and their order, may be quite different, or they may vanish.", "r²SCAN puts the filled 5f levels of uranium too high and the empty ones too low, so the real gap may be much wider than r²SCAN's.", "With spin–orbit coupling a gap in r²SCAN is usually too narrow, so it needn't be nearer the real one than the gap without.", "r²SCAN can choose the wrong magnetic order, or give one to a crystal that really has none."], "caution": "Some of these results are doubtful; see the notes after them.", "structure": {"cell": {"a": 3.978, "b": 13.945, "c": 10.383}, "sites": [["K", "4c", 0, 0.2572, 0.25], ["Cu", "4c", 0, 0.5341, 0.25], ["U", "4a", 0, 0, 0], ["S", "4c", 0, 0.9396, 0.25], ["S", "8f", 0, 0.3754, 0.5659]], "relaxed_in": "r²SCAN", "starting_structure": "a measured one from the Crystallography Open Database"}, "values": {"curie_temperature_K": null}, "ground_state": {"method": "r²SCAN", "program": "dft", "energy_above_hull_meV_per_atom": 0, "magnetic_order": "ferromagnetic", "kind_of_order_is_decided_in_this_method": false}, "notes_on_the_results": {"notes": ["Because of the f moments of U, none of the figures below is given as a value.", "In this calculation it is an insulator. That is judged on a k-mesh, between whose points so narrow a gap may close. Its spins are U 2.00 μB, with what they induce around them. Spin–orbit coupling is left out, and the functional describes the f moments of U badly, so what follows may be far from the truth.", "The chief couplings in meV, each with the first atom's number of such neighbours: U–U +3.01 (2 at 3.98 Å), +4.79 (2 at 5.19 Å), +0.02 (4 at 7.25 Å), −0.30 (2 at 7.96 Å).", "All of one atom's couplings add up to: U +15.1 meV. The model fades them out between 7 and 14 Å, and each sum is of the faded ones, though the chief couplings are given whole.", "In the model this order is stable against every small turn, so no spiral, canting or other order lies lower.", "In a classical Monte Carlo (UppASD) it orders at 28 K, against 59 K in mean field. In one direction its order has next to no stiffness, since its layers or chains are hardly coupled or since couplings cancel, and a lone layer or chain of such spins never quite orders. So the Monte Carlo's figure is only an estimate: the temperature at which the order spreads across the finite sample that was simulated, or across one of its layers. Whether and where the real crystal orders would depend on its anisotropy and on quantum fluctuations, which are left out. The Curie–Weiss temperature is +59 K.", "Magnons, by UppASD's linear spin-wave theory without anisotropy: their band is 31 meV wide, and the stiffness D of ħω = Dq² is 21 meV Å², the geometric mean of three principal values that run from 2.5 to 130. That is an exchange stiffness A of 0.12 pJ/m.", "In our tests this response put near neighbours' couplings up to about 4 meV too far in favour of the order that it started from. With couplings as weak as these, that can decide whether the order is stable, and raise its temperature and its magnons' energies and speeds.", "The remaining notes are on the crystal's structure and ground state.", "The magnetic order is undecided, since the states that were compared may fill their orbitals differently."]}, "run_times": {"this_property": ["r²SCAN single point (12 atoms, 81 k-points, spin-polarised, light settings): 60 s on 4 vCPUs (AMD EPYC).", "r²SCAN single point with exchange couplings (12 atoms, 400 k-points, spin-polarised): 22 min on 16 vCPUs (AMD EPYC).", "UppASD, classical Heisenberg Monte Carlo temperature scan with the model's ground state and spin waves (2 spins and 84 couplings per cell, supercells of some thousands of spins): 34 s on 16 vCPUs (Intel Xeon).", "Together these used 6.0 vCPU-hours."]}}